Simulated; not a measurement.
{"formula": "SnGe4Se5", "space_group": "C2/m", "property": "plasma frequency and Fermi velocity", "method": {"name": "r²SCAN", "program": "The DFT code and BoltzTraP2 26.3.1", "known_error": "In our tests on 28 metals, its plasma frequencies missed the measured ones by 13% in the median and were mostly too high, most of all in the magnets Fe and FeSn, at 1.7 and 2.6 times the measured."}, "caution": "Some of these results are doubtful; see the notes after them.", "values": {"plasma_frequency_eV": null, "rms_fermi_velocity_1e5_m_per_s": null, "resistivity_times_mean_free_path_1e-16_ohm_m2": null}, "structure": {"cell": {"a": 13.42, "b": 4.027, "c": 9.9, "beta": 119.53}, "sites": [["Sn", "2a", 0, 0, 0], ["Ge", "4i", 0.1963, 0, 0.7964], ["Ge", "4i", 0.3955, 0, 0.5913], ["Se", "2c", 0, 0, 0.5], ["Se", "4i", 0.2036, 0, 0.3107], ["Se", "4i", 0.3919, 0, 0.1032]], "relaxed_in": "r²SCAN", "starting_structure": "a calculated one from the Alexandria database"}, "ground_state": {"method": "r²SCAN", "program": "dft", "energy_above_hull_meV_per_atom": 99, "magnetic_order": "none"}, "notes_on_the_results": {"notes": ["The sums over the Fermi surface are at 300 K, without spin–orbit coupling. The plasma frequency is Drude's, unscreened. All electrons are taken to have one mean free path λ, which isn't calculated. Correlations that make electrons heavier are left out. The figures below failed a check, so they are only a guide, and aren't given as values.", "The plasma frequency is 0.29 eV along b, 0.27 at 19° from c and 0.26 at 19° from the normal to the bc plane, with a root mean square of 0.28. The root-mean-square velocity is 4.51 × 10⁵ m/s. On their own k-mesh, these sums have 0.003 states per eV and atom at the Fermi level.", "The resistivity times λ is 2900 × 10⁻¹⁶ Ω m² along b, 3100 at 2° from [10−1] and 3600 at 18° from [101], with a harmonic mean of 3200. A product of over 999 isn't given as a value, since it is only rough, and the k-mesh's noise can make it far too low.", "With under 0.02 states per eV and atom at the Fermi level the sums are unsure, since the k-meshes may miss or misjudge such small pockets of carriers. The valence and conduction bands overlap by next to nothing, if at all, so the number of carriers depends strongly on the temperature.", "These figures aren't quite converged: between the two densest k-meshes that were used, the lowest, the middle and the highest plasma frequency differ by 0.01, 0.01 and 0.01 eV, and their root mean square by 4%.", "A check of the slopes at some points suggests that the interpolation makes the plasma frequency about 5% too low.", "The remaining notes are on the crystal's structure and ground state.", "The ground state's bands, in r²SCAN, touch or overlap only slightly, and that functional can close a real gap."]}, "run_times": {"this_property": ["r²SCAN single point with band energies, 18 runs (10 atoms, 108 k-points): from 10 s (bands at 88 k-points) to 82 s (bands at 2,346 k-points) on 16 vCPUs (AMD EPYC), summing to 13 min.", "BoltzTraP2, band interpolation and Boltzmann transport, 4 runs (10 atoms, 2 bands): from 3 s (88 irreducible k-points) to 17 s (1,796 irreducible k-points) on 4 vCPUs (AMD EPYC), summing to 28 s.", "BoltzTraP2, band interpolation and Boltzmann transport, 2 runs (10 atoms, 2 bands): 63 s (5,056 irreducible k-points) and 12 min (14,080 irreducible k-points) on 32 vCPUs.", "Together these used 11 vCPU-hours."]}}